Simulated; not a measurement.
{"formula": "Rh2FeSi", "space_group": "I4/mmm", "property": "orbital make-up of the electronic states", "method": {"name": "r²SCAN, with Löwdin's projections of the states", "program": "our DFT code", "known_error": "In our tests on 61 crystals, our DFT code and VASP agreed within 0.05 eV on a centre and 1 point on a share nine times in ten, but another choice of orbitals often changes a share by 10 to 60% of itself, and typically moves a centre by 0.1 eV, or by 0.3 for an early metal's d and 0.7 for a metal's p."}, "notes": ["Our DFT code projects the states on free atoms' orbitals, made orthogonal by Löwdin's method, and our own script averages over energy, so counts and shares are approximate.", "A shell's centre is the mean energy of the middle 80% of its filled states, over all its element's atoms, and its marks are the means around their 10% and 90% points. Its count includes its share of the bonds, so a formally empty shell has one too.", "Energies are from the Fermi level, and states are counted down to −12 eV, or −17 for Si 3p. A shell may have gaps between its marks, so its centre is a mean and needn't be a level. Weight in a distant band can pull a mark far out, and the centre too.", "Densities of states are of both spins, and are converged to about 5%, except beside narrow peaks and in dips. Those at the Fermi level are averaged over about 0.1 eV, so beside a steep edge they take in its tail.", "The rest of the states lies in shells that aren't named, such as most elements' outer s, or in no orbital, as between the atoms. Most metals' empty p shells aren't projected on, so their neighbours' counts and shares take in part of that weight.", "The remaining notes are on the crystal's structure and ground state.", "r²SCAN puts the magnetic metals Cr, Fe and Co too low in energy beside many of their compounds, so one that has been made can seem unstable, most of all where that element is among its competing phases.", "r²SCAN can give a metal moments that are too large, or that the real one lacks, and can choose the wrong order."], "caution": "The crystal's structure or ground state is in some doubt; see the notes after the results.", "values": {"filled_shells": {"Rh 4d": {"electrons_per_atom": 8.4, "centre_eV": -3.52, "lower_mark_eV": -6.1, "upper_mark_eV": -1.4}, "Fe 3d": {"electrons_per_atom": 6.5, "centre_eV": -4.07, "lower_mark_eV": -6.0, "upper_mark_eV": -1.6}, "Si 3p": {"electrons_per_atom": 2.9, "centre_eV": -5.09, "lower_mark_eV": -7.2, "upper_mark_eV": -1.7}}, "states_at_the_fermi_level_per_eV_per_atom": 0.27, "mean_states_per_eV_per_atom_in_ranges_from_the_fermi_level": {"−1.5 to 0 eV": 0.48, "−0.3 to 0 eV": 0.28, "0 to 0.3 eV": 0.42, "0 to 1.5 eV": 0.89}, "shares_at_the_fermi_level_percent": {"Rh 4d": 41, "Fe 3d": 32, "Si 3p": 14, "the rest": 12}, "states_at_the_fermi_level_per_eV_per_atom_of_its_element": {"Rh 4d": 0.22, "Fe 3d": 0.35, "Si 3p": 0.16}}, "structure": {"cell": {"a": 3.958, "c": 6.592}, "sites": [["Rh", "4d", 0, 0.5, 0.25], ["Fe", "2a", 0, 0, 0], ["Si", "2b", 0, 0, 0.5]], "relaxed_in": "r²SCAN", "starting_structure": "a calculated one from the Alexandria database"}, "ground_state": {"method": "r²SCAN", "program": "our DFT code", "energy_above_hull_meV_per_atom": 51, "magnetic_order": "ferromagnetic"}, "notes_on_the_results": {"notes": ["Within 1.5 eV of the Fermi level the density of states, per eV and atom and averaged over about 0.1 eV, is highest (1.27) at +0.60 eV. It stays above half of that from +0.23 to +1.43 eV. Within 1.5 eV of the Fermi level it is lowest (0.26) at −0.05 eV.", "The remaining notes are on the crystal's structure and ground state.", "Learned potentials relaxed some other structures of this formula and put them higher, and DFT didn't calculate them, so one may still be lower."]}, "run_times": {"this_property": ["Our DFT code, r²SCAN single point with density of states (4 atoms, 11×11×11 k-mesh, 20×20×20 k-mesh for the density of states, spin-polarised): 21 s on 16 vCPUs (AMD EPYC)."]}}